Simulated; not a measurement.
{"formula": "Rb3CeP2Se8", "space_group": "P2_1/c", "property": "effective masses", "method": {"name": "r²SCAN+rVV10 without spin–orbit coupling or phonons, as the bare bands' conductivity masses, averaged over each edge's carriers at 300 K", "program": "The DFT code and BoltzTraP2 26.3.1"}, "notes": ["A carrier's mass is the harmonic mean over directions.", "The distance to the next band is the least at one k-point, among the states within 0.1 eV of the edge.", "The moments are held in their order, which a real crystal may have lost at 300 K. Another order, even of nearly the same energy, can halve or double a heavy mass.", "Values are capped at 50 mₑ. A heavier mass is only rough, and the interpolation's noise can make it far too light.", "Coordinates of k are in the reciprocal axes of the conventional cell.", "The remaining notes are on the crystal's structure and ground state.", "r²SCAN leaves the 4f electron of trivalent Ce at the Fermi level, which can make an insulator a metal. A partly filled 4f shell has several states in r²SCAN, and a calculation can end in one that is up to 0.1 eV per atom above the lowest.", "r²SCAN+rVV10 can choose the wrong magnetic order, or give one to a crystal that really has none."], "caution": "Some of these results are doubtful; see the notes after them.", "values": {"electron_mass_mₑ": 7.2, "electron_masses_by_direction_mₑ": {"at 2° from [101]": 2.8, "at 4° from [10−1]": 20, "along b": "over 50"}, "electron_density_of_states_mass_mₑ": 4.3, "effective_density_of_conduction_states_at_300_K_per_cm3": 2.2e+20, "conduction_bottom_at": "zone-boundary point k = (0.5, 0, 0.5)", "distance_to_the_next_conduction_band_of_its_spin_eV": 0.04, "hole_mass_mₑ": "over 50", "hole_masses_by_direction_mₑ": {"at 2° from a": "over 50", "at 2° from the normal to the ab plane": "over 50", "along b": "over 50"}, "hole_density_of_states_mass_mₑ": 15, "effective_density_of_valence_states_at_300_K_per_cm3": 1.4e+21, "valence_top_at": "zone-boundary point k = (0.5, 0, 0)", "distance_to_the_next_valence_band_of_its_spin_eV": 0.01}, "structure": {"cell": {"a": 9.513, "b": 18.127, "c": 10.016, "beta": 89.34}, "sites": [["Rb", "4e", 0.0995, 0.2089, 0.141], ["Rb", "4e", 0.2352, 0.0315, 0.5182], ["Rb", "4e", 0.3969, 0.7036, 0.858], ["Ce", "4e", 0.2755, 0.5129, 0.4705], ["P", "4e", 0.0273, 0.5991, 0.7237], ["P", "4e", 0.4962, 0.1054, 0.243], ["Se", "4e", 0.0409, 0.0217, 0.1813], ["Se", "4e", 0.0732, 0.6272, 0.9294], ["Se", "4e", 0.1734, 0.6567, 0.5869], ["Se", "4e", 0.1907, 0.1298, 0.8286], ["Se", "4e", 0.277, 0.6177, 0.2269], ["Se", "4e", 0.3757, 0.182, 0.3652], ["Se", "4e", 0.4511, 0.5149, 0.7505], ["Se", "4e", 0.4627, 0.1257, 0.0268]], "relaxed_in": "r²SCAN+rVV10", "starting_structure": "a calculated one from the Materials Project"}, "ground_state": {"method": "r²SCAN+rVV10", "program": "dft", "energy_above_hull_meV_per_atom": 0, "magnetic_order": "antiferromagnetic", "kind_of_order_is_decided_in_this_method": false}, "notes_on_the_results": {"notes": ["Electrons, whose edge lies at the zone-boundary point k = (0.5, 0, 0.5): 2.75 mₑ at 2° from [101], 19.9 at 4° from [10−1] and 4200 along b, with a harmonic mean of 7.24. Their density-of-states mass, with all bands and valleys, is 4.32 mₑ. At the edge's own wavevector, the next band of its spin lies 0.11 eV higher. Among the states within 0.1 eV of the edge, that vertical distance falls to about 0.04 eV.", "The valence band comes within 0.02 eV of its top at the zone-boundary point k = (0.5, 0, 0.5) too.", "Holes, whose edge lies at the zone-boundary point k = (0.5, 0, 0): 120 mₑ at 2° from a, 1400 at 2° from the normal to the ab plane and 26000 along b, with a harmonic mean of 340. Their band comes within 0.02 eV of that edge at the zone-boundary point k = (0.5, 0, 0.5), where the gap counts as direct. Their density-of-states mass, with all bands and valleys, is 14.9 mₑ. At the edge's own wavevector, the next band of its spin lies 0.03 eV lower. Among the states within 0.1 eV of the edge, that vertical distance falls to about 0.01 eV.", "The gap of these bands, 0.87 eV, is well under HSE06's, 2.37, so their edges may be other states than the real ones, or have other shapes.", "The conduction band may be cerium's 4f, which r²SCAN misplaces.", "The remaining notes are on the crystal's structure and ground state.", "The magnetic order is undecided, since the lowest states are too close to rank with confidence.", "Beside the open 4f shell of trivalent Ce, the gap in r²SCAN+rVV10 usually opens at the 4f levels, and one of this size was typically a third of HSE06's in our tests."], "on_the_method": {"known_error": "We have no test on magnets or on bands as narrow as its electrons' and holes', whose masses depend strongly on the functional, and whose real carriers often hop as small polarons."}}, "run_times": {"this_property": ["r²SCAN+rVV10 single point with band energies, 7 runs (56 atoms, 24 k-points, spin-polarised): from 4.6 min (bands at 19 k-points) to 15 min (bands at 160 k-points) on 16 vCPUs (Intel Xeon), summing to 82 min.", "BoltzTraP2, band interpolation and Boltzmann transport (56 atoms, 20 bands, 239 irreducible k-points): 4 s on 4 vCPUs (AMD EPYC).", "Together these used 22 vCPU-hours."]}}